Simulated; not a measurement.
{"formula": "Pr2O2Se", "space_group": "P-3m1", "property": "refractive index and optical absorption", "method": {"name": "r²SCAN by independent particles, moved to HSE06's gap, without excitons, local fields, phonons or spin–orbit coupling", "program": "our DFT code"}, "notes": ["The 4f electrons of Pr are held in the core, so every transition from or to them is missing, and the real crystal can absorb light below these onsets.", "The onsets share the error of HSE06's gap. In our tests on six semiconductors with 4f electrons in the core, HSE06's gap was narrower than the measured one, mostly an edge of absorption, by 0.35 eV on average and by up to 0.6.", "The remaining notes are on the crystal's structure and ground state.", "Pr is calculated as trivalent, with its 4f electrons held in the core, so their moment and levels are left out. Its PAW file is pslibrary's, regenerated with an added f projector that was set by agreement with VASP.", "The gap in r²SCAN is usually too narrow, but the 4f levels that are left out, above all Pr's and Tb's, can really lie inside a wide gap, and make the real one narrower still."], "caution": "The crystal's structure or ground state is in some doubt; see the notes after the results.", "values": {"refractive_index_at_long_wavelengths": 2.26, "electronic_permittivity": 5.09, "refractive_index_at_589_nm": 2.34, "refractive_index_at_589_nm_by_polarisation": {"across c": 2.32, "along c": 2.36}, "birefringence_at_long_wavelengths": 0.033, "birefringence_at_589_nm": 0.034, "abbe_number": 22, "onset_of_direct_absorption_at_1_per_μm_eV": 4.08, "onset_above_band_gap_eV": 0.93, "onset_of_direct_absorption_at_10_per_μm_eV": 4.52, "direct_absorption_at_589_nm_per_μm": 0, "efficiency_of_an_ideal_solar_cell_0.5_μm_thick_by_direct_absorption_percent": 0.0}, "structure": {"cell": {"a": 4.047, "c": 7.104}, "sites": [["Pr", "2d", "1/3", "2/3", 0.288], ["O", "2d", "1/3", "2/3", 0.6256], ["Se", "1a", 0, 0, 0]], "relaxed_in": "r²SCAN", "starting_structure": "a measured one from the Crystallography Open Database"}, "ground_state": {"method": "r²SCAN", "program": "our DFT code", "energy_above_hull_meV_per_atom": 0, "magnetic_order_without_4f_moments": "none"}, "notes_on_the_results": {"notes": ["Every transition is moved up by 0.53 eV, which makes the least direct gap 3.67 eV, as in HSE06. The band gap in HSE06 is 3.15 eV, and without phonons nothing is absorbed between the two.", "The transition across r²SCAN's least direct gap, at Γ, is weak: its Kane energy 2|p|²/m is 0.08 eV, as a mean over polarisations (0.12 across c and 0.00 along c). That is summed over the 2 transitions within about 0.03 eV of the lowest. The first transition at that point whose mean Kane energy is 1 eV or more lies 0.57 eV higher.", "Direct absorption that is under 1 per μm, but can still matter in a thick piece, begins at the least direct gap of 3.67 eV.", "Some polarisation reaches 1 per μm at 4.06 eV, and at 4.20 eV all of them do, a spread of 0.14 eV. By axis, it is first reached at 4.06 eV across c and 4.20 eV along c.", "Up to 11 eV, the mean ε₂, smoothed, has a peak of 11 at 7.4 eV.", "Sunlight (AM1.5G) offers 1.2 mA/cm² above the band gap of 3.15 eV, of which a film 500 nm thick on a mirror, with no reflection at its front, absorbs 0.0 by direct transitions. With only the radiative loss of a perfect absorber with that gap, a film's efficiency would be 0.0%. With so indirect a gap a real film also absorbs with a phonon's help, as silicon does, and could be far more efficient.", "The remaining notes are on the crystal's structure and ground state.", "Learned potentials relaxed some other structures of this formula and put them higher, and DFT didn't calculate them, so one may still be lower."], "on_the_method": {"known_error": "We have no test with 4f electrons held in the core, and in our tests on 54 other crystals with direct gaps over 1.2 eV, it missed the refractive index measured below the gap by 3% on average."}}, "run_times": {"this_property": ["Our DFT code, HSE06 single point (5 atoms, 144 k-points): 16 s on 16 vCPUs (AMD EPYC).", "Our DFT code, r²SCAN single point with independent-particle optics, 2 runs (5 atoms, 196 k-points): 7 s (1 k-point for the optics, 20 empty bands) and 3.3 min (31 empty bands) on 4 vCPUs (Intel Xeon).", "Together these used 18 vCPU-minutes."]}}